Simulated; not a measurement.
{"formula": "AuGa5Te8", "space_group": "C2", "property": "refractive index and optical absorption", "method": {"name": "r²SCAN with spin–orbit coupling, by independent particles, with the shift that would give HSE06's gap without the coupling, and without excitons, local fields or phonons", "program": "dft"}, "notes": ["Optical spectrum by independent particles, in the DFT code with r²SCAN and spin–orbit coupling, on the structure that r²SCAN+rVV10 relaxed, without excitons, local fields or phonons. Each transition is smeared by 0.1 eV, which limits how well an onset is placed.", "The remaining notes are on the crystal's structure and ground state.", "The ground state's two gaps alone don't show whether spin–orbit coupling has inverted the bands.", "Without spin–orbit coupling, a narrow gap in r²SCAN+rVV10 of a compound of Sb, Te, Hg or Tl can be too wide as well as too narrow.", "With spin–orbit coupling a gap in r²SCAN+rVV10 is usually too narrow, unless the bands are inverted, so it needn't be nearer the real one than the gap without."], "caution": "Some of these results are doubtful; see the notes after them.", "values": {"refractive_index_at_589_nm": null, "onset_of_direct_absorption_at_1_per_μm_eV": null}, "structure": {"cell": {"a": 8.474, "b": 11.872, "c": 8.479, "beta": 90.29}, "sites": [["Au", "2a", 0, 0, 0], ["Ga", "2a", 0, 0.4861, 0], ["Ga", "2b", 0, 0.0105, 0.5], ["Ga", "2b", 0, 0.4974, 0.5], ["Ga", "4c", 0.2351, 0.2481, 0.2494], ["Te", "4c", 0.0079, 0.6304, 0.2475], ["Te", "4c", 0.0274, 0.1363, 0.7466], ["Te", "4c", 0.2448, 0.868, 0.4825], ["Te", "4c", 0.2492, 0.3596, 0.9846]], "relaxed_in": "r²SCAN+rVV10", "starting_structure": "a guess, made by putting other elements into another crystal's structure, and relaxing or resizing it with learned potentials"}, "ground_state": {"method": "r²SCAN+rVV10", "program": "dft", "energy_above_hull_meV_per_atom": 4, "magnetic_order": "none"}, "notes_on_the_results": {"notes": ["Since the unshifted direct gap with the coupling is so narrow, none of the figures in these notes is given as a value.", "Every transition is moved up by 0.35 eV, which without the coupling would make the least direct gap 0.58 eV, as in HSE06. The coupling narrows r²SCAN's least direct gap by 0.13 eV, to 0.11 eV, which the shift makes 0.46 eV. It narrows r²SCAN's band gap by 0.13 eV, and the same change turns the 0.58 eV in HSE06 into 0.45 eV.", "Averaged over polarisations, absorption reaches 1 per μm (10⁴ cm⁻¹) at 0.46 eV, which is at the band gap of 0.45 eV, and 10 per μm at 1.82 eV. At 589 nm (2.10 eV) it is 18 per μm.", "Some polarisation reaches 1 per μm at 0.46 eV, and at 1.28 eV all of them do, a spread of 0.82 eV. The first polarisation lies at 14° from a and the last along b, 90° apart. In between, the strongest absorption falls back to 0.76 per μm, at 0.72 eV.", "Up to 7 eV, the mean ε₂ has a peak of 12 at 4.0 eV.", "With the ions held, the mean permittivity is 11.45 in the static limit, for a long-wave index of 3.38 and a birefringence of 0.238. At 589 nm the mean refractive index is 3.75 (3.64 at 27° from a, 3.75 at 27° from c and 3.86 along b), with a birefringence of 0.220. That photon's energy lies above the direct gap, so the index there is the real part of a complex one, and can change fast with the wavelength. The mean index doesn't rise from 656 nm to 486, where it is 3.84 and 3.57, so it has no Abbe number.", "Sunlight (AM1.5G) offers 66.8 mA/cm² above the band gap of 0.45 eV, of which a film 500 nm thick on a mirror, with no reflection at its front, absorbs 52.2. With only the radiative loss of a perfect absorber with that gap, the film's efficiency would be 9.4%.", "Without the coupling, by the same functional and shift, absorption would reach 1 per μm at 1.35 eV, which is 0.77 eV above its band gap of 0.58 eV; at 589 nm the absorption would be 18 per μm and the index 3.86; the film's efficiency would be 12.2%.", "The shift exceeds the unshifted direct gap with the coupling, so the strength of the absorption near the edge is uncertain. The coupling could be strong enough here to have inverted the bands, which this crystal's symmetry wouldn't show. If it has, this isn't an ordinary insulator's spectrum. With the coupling the unshifted direct gap is under 0.15 eV. In this sum one k-point at so narrow a gap stands for its whole cell of the mesh, or is missed, so the absorption near the edge and the permittivity can be out several times over."], "on_the_method": {"known_error": "Our tests don't cover a spectrum that fails its checks."}}, "run_times": {"this_property": ["r²SCAN single point (14 atoms, 24 k-points): 19 s on 4 vCPUs (AMD EPYC).", "r²SCAN single point (14 atoms, 5×5×5 k-mesh): 19 s on 16 vCPUs (AMD EPYC).", "r²SCAN single point with band energies, 2 runs (14 atoms, 63 k-points): 21 s (bands at 13 k-points) and 44 s (bands at 113 k-points) on 16 vCPUs (AMD EPYC).", "r²SCAN single point with band energies (14 atoms, 63 k-points, bands at 5 k-points): 42 s on 4 vCPUs (AMD EPYC).", "HSE06 single point with band energies, 2 runs (14 atoms, 45 k-points): 60 s (bands at 3 k-points) and 64 s (bands at 5 k-points) on 32 vCPUs (AMD EPYC).", "r²SCAN+SOC single point with band energies (14 atoms, 45 k-points, with a search for the band edges over many further k-points): 3.0 min on 16 vCPUs (Intel Xeon).", "r²SCAN+SOC ground state and band symmetries (14 atoms, 4×4×4 k-mesh): 3.0 min on 16 vCPUs (AMD EPYC).", "r²SCAN+SOC single point with independent-particle optics (14 atoms, 63 k-points, 504-point k-mesh for the optics, 150 empty bands): 39 min on 16 vCPUs (AMD EPYC).", "r²SCAN single point with independent-particle optics (14 atoms, 63 k-points, 504-point k-mesh for the optics, 75 empty bands): 4.8 min on 16 vCPUs (AMD EPYC).", "r²SCAN single point with independent-particle optics (14 atoms, 72 k-points, 75 empty bands): 29 min on 4 vCPUs (AMD EPYC).", "Together these used 17 vCPU-hours."]}}